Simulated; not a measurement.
{"fragment": "O", "formula": "O", "covered_by": "F*, 12 in the cell, or 10.7 a nm²", "face": "Mo(110)", "about": "Part of a network of reactions for the thermal atomic layer deposition of Mo on itself. The slab was cut from the crystal at rev-vdW-DF2's lattice (a = 3.149 Å), and is 6.7 Å thick, with its lowest 50% of atoms held. In rev-vdW-DF2's tests of this slab with Cl, CO and an adatom, a finer k-mesh than the energies' moved an energy of adsorption by up to 0.03 eV (1.5%), a wider cell (where the site was the same) by 0.02 eV (0.8%), and more held layers by 0.02 eV (0.9%), where the percentages are of those energies' mean size. ", "method": "Plane-wave PAW DFT in our DFT code. rev-vdW-DF2 made the structures and vibrations, from starts that learned potentials proposed, and r²SCAN+rVV10, optB88-vdW and RPBE are single points on those structures. optB88-vdW is close kin to rev-vdW-DF2, so their agreement shows little. RPBE has no dispersion, so it binds large fragments too weakly, to the slab and to each other. A star marks what is adsorbed. Energies are electronic, with no zero-point energy unless they say so. PET-MAD ran with D3 dispersion. The slab is Mo64, with its lowest 32 atoms held, in a cell of 1.12 nm² by 22.5 Å, with a dipole correction. Its k-mesh is 2×2 shifted for structures and 3×3 for energies, which are extrapolated from a Gaussian smearing of 0.2 eV. Each energy had a search for lower electronic states. rev-vdW-DF2's also tested for a magnet, and the other methods have spin only where it found one. In a bond or a structure the slab's atoms are marked (s) and the layer's (l), and z is from the slab's highest atom under the layer alone. Atoms count as bonded within 1.22 times the sum of their covalent radii plus 0.1 Å, and hollows of different stacking aren't told apart. Wavenumbers are with the slab held still, so by the reduced mass the stretch of a bond to one of its atoms is too low, by up to about half where that atom is much the lighter. The layer is held still too, so the stretch of a heavy atom's bond to one of its light atoms can be several times too low. The layer's copies are spectators, and whatever the equation names is added to them. Every structure has that same count, which stay whole on the slab but are arranged anew, and its energy is taken against the layer alone, as its own search arranged it, which needn't be the lowest way. What is added can squeeze the spectators into the rest of a small cell, which can cost more than on a wide face at this coverage. Only a metal atom that is added, bare or in a complex, may bond to spectators, and not if one of its ligands is their like. Any other bond to one counts as another species, and so as another step. Whether such a layer would form, or last at a process's temperature, isn't tested here.", "the_layer_alone_in_rev-vdW-DF2": {"copies_by_their_bonds": {"F to 3 Mo": 8, "F to 2 Mo": 4}}, "known_errors": ["Against 9 binding energies of H, O and small molecules on Ru, Rh and Ir, derived from measurements, the mean absolute error was 0.33 eV (29% of the mean size) in rev-vdW-DF2, 0.49 (43%) in r²SCAN+rVV10, 0.33 (29%) in optB88-vdW and 0.29 (25%) in RPBE. In rev-vdW-DF2, all of them were too strong. RPBE's error is mostly that of NH₃ and two alkanes, which it binds too weakly or not at all. In rev-vdW-DF2, 7 differences between them of over 0.2 eV (0.61 on average) were 25% off, and 100% had the right sign. So rev-vdW-DF2 missed our pass mark (0.2 eV and 25%, with differences under 50% off and 85% right in sign). Trends between faces are barely tested. No measured case had a halogen, a precursor or a large ligand, or was on Mo or a compound.", "That check is of clean faces. Among spectators only two values were checked, water's binding among O on Ru and CO's barrier to burning among O on Rh (with 0.44 of a layer, against the measured 0.5), and the mean absolute error was 0.18 eV (20% of the mean size) in rev-vdW-DF2, 0.33 (37%) in r²SCAN+rVV10, 0.18 (21%) in optB88-vdW and 0.27 (30%) in RPBE. These are too few for a pass.", "A lower arrangement may exist. A fragment that is no step's reactant has seldom had such a start.", "Of 161 random states and tops on covered faces, a search twice as long from another seed found one lower by over 0.1 eV for 29 (18%), by 1.12 eV at most, and only a higher one for 25. It found one for 1 of the 2 that had none.", "In 14 random cases with no spin in the narrower cells, VASP's r²SCAN+rVV10 gave the saddles' heights over their two ends within 0.008 eV of this program's on average (1.0% of their mean size), and 0.04 eV at worst."], "search": "The learned potential PET-MAD relaxed 72 starts, and then 32 changes to the lowest. Another learned potential relaxed the lowest again. DFT relaxed 4 of the proposed structures.", "reaction": "H2O(g) → O* + H2(g)", "its_energy_eV": {"covered": {"rev-vdW-DF2": -1.58, "r²SCAN+rVV10": -1.75, "optB88-vdW": -1.64, "RPBE": -1.12, "range": "0.63 eV, 41% of their mean size (0.17 eV without RPBE)", "signs": "agree"}, "clean": {"rev-vdW-DF2": -1.82, "r²SCAN+rVV10": -1.92, "optB88-vdW": -1.91, "RPBE": -1.41}}, "rise_from_the_clean_face_eV": {"rev-vdW-DF2": 0.24, "r²SCAN+rVV10": 0.17, "optB88-vdW": 0.28, "RPBE": 0.28, "range": "0.11 eV, 45% of their mean size (0.11 eV without RPBE)", "signs": "agree"}, "in_rev-vdW-DF2": {"bonded": "O to 3 Mo", "bonded_on_the_clean_face": "O to 3 Mo", "bonds_to_the_slab_Å": {"O1–Mo(s)": [2.0, 2.03, 2.03]}, "bader_charge_e": -1.0, "work_function_eV": {"the_layer_alone": 5.59, "with_it": 5.64}, "wavenumbers_cm-1": "416 420 562", "to_the_nearest_spectators_Å": ["O1–F(l) 2.66", "O1–F(l) 2.66", "O1–F(l) 2.83"], "structure_Å": "O1 0.00 0.00 1.11; Mo(s) -0.40 -1.62 -0.04; Mo(s) -1.32 0.93 -0.06; Mo(s) 1.40 0.91 -0.05; F(l) 0.90 -2.49 1.38; F(l) 2.64 -0.05 1.38; F(l) -2.82 0.03 1.42"}, "run_times": ["a search for a fragment's layers with the learned potential PET-MAD (90 atoms): 5,253 s on 16 vCPUs (AMD EPYC).", "anneals by molecular dynamics, and relaxations with a learned potential, and not DFT (76 atoms): 202 s on one shared H100.", "relaxations with a learned potential, and not DFT, 2 runs (76 to 77 atoms): 2 s each on one shared H100.", "rev-vdW-DF2 relaxation of a slab in our DFT code, 9 runs (76 to 77 atoms): 44 to 237 s each on 16 vCPUs (AMD EPYC).", "rev-vdW-DF2 single point on a slab in our DFT code, with a search for lower electronic states, 3 runs (76 to 77 atoms): 23 to 250 s each on 16 vCPUs (AMD EPYC).", "a search for a fragment's poses with the learned potential PET-MAD (65 atoms): 39 s on 16 vCPUs (AMD EPYC).", "a search for a fragment's poses among spectators with the learned potential PET-MAD (77 atoms): 232 s on 16 vCPUs (AMD EPYC).", "r²SCAN+rVV10 single point on a slab in our DFT code, with a search for lower electronic states, 2 runs (76 to 77 atoms): 183 to 245 s each on 16 vCPUs (Intel Xeon).", "optB88-vdW single point on a slab in our DFT code, with a search for lower electronic states, 2 runs (76 to 77 atoms): 45 to 53 s each on 16 vCPUs (AMD EPYC).", "RPBE single point on a slab in our DFT code, with a search for lower electronic states, 2 runs (76 to 77 atoms): 31 to 36 s each on 16 vCPUs (AMD EPYC).", "rev-vdW-DF2 force constants of an adsorbate by finite differences in our DFT code (77 atoms): 179 s on 16 vCPUs (Intel Xeon)."]}